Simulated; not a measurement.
{"formula": "CsLiMnS2", "space_group": "I-4m2", "property": "effective masses", "method": {"name": "r²SCAN without spin–orbit coupling or phonons, as the bare bands' conductivity masses, averaged over each edge's carriers at 300 K", "program": "The DFT code and BoltzTraP2 26.3.1", "known_error": "We have no test on magnets, whose masses depend strongly on the functional."}, "notes": ["A carrier's mass is the harmonic mean over directions.", "The distance to the next band is the least at one k-point, among the states within 0.1 eV of the edge.", "The masses are averaged over magnetic domains.", "The moments are held in their order, which a real crystal may have lost at 300 K. Another order, even of nearly the same energy, can halve or double a heavy mass.", "The remaining notes are on the crystal's structure and ground state.", "r²SCAN can choose the wrong magnetic order, or give one to a crystal that really has none."], "caution": "The crystal's structure or ground state is in some doubt; see the notes after the results.", "values": {"electron_mass_mₑ": 1.9, "electron_masses_by_direction_mₑ": {"in the ab plane": 1.4, "along c": 7.2}, "electron_density_of_states_mass_mₑ": 3.6, "effective_density_of_conduction_states_at_300_K_per_cm3": 1.7e+20, "distance_to_the_next_conduction_band_of_its_spin_eV": 0.0, "hole_mass_mₑ": 1.4, "hole_masses_by_direction_mₑ": {"in the ab plane": 1.4, "along c": 1.3}, "hole_density_of_states_mass_mₑ": 1.3, "effective_density_of_valence_states_at_300_K_per_cm3": 3.6e+19, "distance_to_the_next_valence_band_of_its_spin_eV": 0.55}, "structure": {"cell": {"a": 4.132, "c": 14.076}, "sites": [["Cs", "2a", 0, 0, 0], ["Li", "2c", 0, 0.5, 0.25], ["Mn", "2d", 0, 0.5, 0.75], ["S", "4e", 0, 0, 0.3405]], "relaxed_in": "r²SCAN", "starting_structure": "a calculated one from the Materials Project"}, "ground_state": {"method": "r²SCAN", "program": "dft", "energy_above_hull_meV_per_atom": 0, "magnetic_order": "antiferromagnetic"}, "notes_on_the_results": {"notes": ["The magnetic cell is twice as large as the crystal's primitive cell. That folds the bands, so the next band can be the same one, brought from another wavevector.", "The remaining notes are on the crystal's structure and ground state.", "Without a U, the gap in r²SCAN of a compound with moments on an open d shell can be several times too narrow."]}, "run_times": {"this_property": ["r²SCAN single point with band energies, 6 runs (10 atoms, 160 k-points, spin-polarised): from 11 s (bands at 42 k-points) to 64 s (bands at 320 k-points) on 16 vCPUs, summing to 3.8 min.", "BoltzTraP2, band interpolation and Boltzmann transport (10 atoms, 8 bands, 559 irreducible k-points): 20 s on 4 vCPUs (AMD EPYC).", "Together these used 62 vCPU-minutes."]}}